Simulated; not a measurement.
{"formula": "Ba6PtRu2O12Cl2", "space_group": "P-3m1", "property": "band gap", "method": {"name": "HSE06, without phonons or spin–orbit coupling", "program": "dft", "known_error": "In our one test on a magnet of a 4d or 5d metal HSE06's gap was about 2 eV wider than the measured one, and in 44 magnetic insulators of 3d metals it missed by 0.7 eV on average."}, "notes": ["Whether the gap is direct is judged in the zone of the magnetic cell, which is twice as large as the crystal's primitive cell and folds its bands.", "Excitations within a partly filled d shell can absorb light far below this gap.", "Spin–orbit coupling, which is left out, may change this gap.", "The remaining notes are on the crystal's structure and ground state.", "The magnetic orders were compared without spin–orbit coupling, which is strong on Ru, and can change which is lowest.", "r²SCAN can choose the wrong magnetic order, or give one to a crystal that really has none."], "caution": "The crystal's structure or ground state is in some doubt; see the notes after the results.", "structure": {"cell": {"a": 5.825, "c": 15.143}, "sites": [["Ba", "2d", "1/3", "2/3", 0.081], ["Ba", "2d", "1/3", "2/3", 0.3644], ["Ba", "2d", "1/3", "2/3", 0.7863], ["Pt", "1a", 0, 0, 0], ["Ru", "2c", 0, 0, 0.1816], ["O", "6i", 0.1517, 0.8483, 0.9133], ["O", "6i", 0.1609, 0.8391, 0.2424], ["Cl", "2d", "1/3", "2/3", 0.5775]], "relaxed_in": "r²SCAN", "starting_structure": "a measured one from the Crystallography Open Database"}, "values": {"band_gap_eV": 2.64, "gap_type": "direct", "least_direct_gap_eV": 2.64, "band_gap_with_spin_orbit_eV": null}, "ground_state": {"method": "r²SCAN", "program": "dft", "energy_above_hull_meV_per_atom": 1, "band_gap_eV": 1.39, "band_gap_with_spin_orbit_eV": 1.31, "magnetic_order": "antiferromagnetic"}, "notes_on_the_results": {"notes": ["HSE06 with spin–orbit coupling isn't set up here for magnets. The change that the coupling makes in r²SCAN would leave a gap of 2.56 eV, but what it does to this partly filled shell there needn't hold in HSE06.", "The remaining notes are on the crystal's structure and ground state.", "A non-collinear magnetic order, of which none was calculated, is likely to be lower."]}, "run_times": {"this_property": ["HSE06 single point with band energies (46 atoms, 10 k-points, bands at 6 k-points, spin-polarised): 2.1 min on 32 vCPUs (AMD EPYC)."]}}